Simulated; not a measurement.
{"formula": "La2MgNi2", "space_group": "Immm", "property": "optical response and colour of a metal", "method": {"name": "r²SCAN", "program": "dft", "known_error": "In our tests on 21 metals, its reflectance near 633 nm missed the measured one by 4 percentage points in the median, but by 19 to 28 in copper, TiN and AuAl₂, and in an earlier test by 38 in VN."}, "notes": ["The spectrum is that of independent particles, without local fields or spin–orbit coupling. The free electrons' damping isn't calculated, but taken as 0.1 eV. The transitions between bands are smeared by 0.1 eV, and their lifetimes, which would smooth peaks and dips, are left out.", "A reflectance is a flat surface's at normal incidence, and the colour is that of its mirror reflection in daylight. They and ε are means over polarisations. The film is free-standing and has that mean ε, and the sunlight is AM1.5G. The sphere is far smaller than the wavelength, and a value for a range is a mean over photon energy. The dip is the lowest clear local minimum from 390 to 750 nm, and its place is only rough.", "These are the figures of the magnetic order that is given, and can change much with that order. The plasma energy and colour can be far off if the moments are false. r²SCAN misplaces the f levels of La, so the transitions from or to them are unreliable.", "The lowest plasmon is taken as the first energy at which ε₁ rises through zero with an ε₂ under 2, or under 5 if that zero is sharp. The strongest peak of energy loss can lie far higher. Over 8 eV ε₁ often grazes zero, so the plasmon can be many eV wide, and another zero could have counted. Its energy hasn't been tested against measurement."], "caution": "The crystal's structure or ground state is in some doubt; see the notes after the results.", "structure": {"cell": {"a": 4.466, "b": 5.906, "c": 8.468}, "sites": [["La", "4i", 0, 0, 0.2936], ["Mg", "2b", 0, 0.5, 0.5], ["Ni", "4g", 0, 0.2908, 0]], "relaxed_in": "r²SCAN", "starting_structure": "a calculated one from the Alexandria database"}, "values": {"unscreened_plasma_energy_of_free_electrons_eV": 3.24, "least_unscreened_plasma_energy_over_polarisations_eV": 2.89, "polarisation_of_plasmon_and_onset": "along a", "lowest_plasmon_eV": 11.61, "interband_onset_eV": null, "reflectance_percent": {"450 nm": 59, "550 nm": 55, "633 nm": 57, "650 nm": 58}, "permittivity_at_633_nm": {"ε1": -3.4, "ε2": 20}, "dip_in_reflectance": {"wavelength_nm": 560, "reflectance_percent": 55}, "interband_ε2": {"0.5 eV": 70, "0.75 eV": 49, "1 eV": 37, "1.25 eV": 29, "1.5 eV": 26, "2 eV": 19, "3 eV": 12, "5 eV": 4.6}, "plasmonic_quality_−ε1/ε2_at_633_nm": 0.17, "colour_CIELAB": {"L*": 80, "a*": 1, "b*": -3, "C*": 3}, "sunlight_absorbed_by_an_opaque_piece_percent": 39, "daylight_through_a_10_nm_film_percent": 23, "width_of_hyperbolic_range_eV": 0.0, "absorption_of_a_small_sphere_in_water_um2_per_um3": {"400 to 700 nm": 16, "700 to 1350 nm": 5.0}, "mean_interband_ε2_from_800_to_2500_nm": 40}, "ground_state": {"method": "r²SCAN", "program": "dft", "energy_above_hull_meV_per_atom": 52, "magnetic_order": "ferromagnetic", "kind_of_order_is_decided_in_this_method": false}, "notes_on_the_results": {"notes": ["The free electrons' plasma energy is 3.24 eV (3.5 along a, 3.3 along b and 2.9 along c). The plasmon is given for light polarised along a, where the crystal conducts best. With the transitions between bands, the lowest plasmon lies at 11.61 eV, where that polarisation's ε₁ rises through zero and ε₂, with the free electrons' part, is 0.72.", "For light polarised along a, the ε₂ of the transitions between bands is already over 1 at 0.3 eV, the lowest energy that is looked at, so no onset is given. A clear window, in which it stays under 1 just above the plasmon, is looked for only where the plasmon lies under 5 eV.", "At 633 nm, by axis, ε is −3.8 + 17i along a, −8.4 + 20i along b and 2.0 + 22i along c. Depending on the polarisation, it reflects 56% along a, 63% along b and 54% along c, a contrast of 9 points.", "The absorption of a small sphere of it in water has no strong, clear peak between 0.5 and 5 eV, but rises to 115 μm² per μm³ by 5 eV. The sphere's plasmon needs ε₁ near −3.5 and a small ε₂.", "From 1.11 eV to 2.50 eV, ε₁ is negative for one polarisation and positive for another. But to count as hyperbolic it has to be larger in size than ε₂ in both, and no such range is 0.05 eV wide. Within that stretch it comes nearest at 1.36 eV, where ε is −8.4 + 29i along a, −11 + 30i along b and 8.7 + 25i along c.", "The remaining notes are on the crystal's structure and ground state.", "The crystal lies 52 meV per atom above another structure of this formula, one from the Materials Project in space group P4/mbm.", "The magnetic order is undecided, since the lowest states are too close to rank with confidence. DFT often gives a metal weak moments that the real one lacks, so this one's may not be real."]}, "run_times": {"this_property": ["r²SCAN single point with independent-particle optics (5 atoms, 864 k-points, 432-point k-mesh for the optics, 103 bands, k·p interpolation between the k-points, spin-polarised): 3.0 min on 4 vCPUs (Intel Xeon)."]}}